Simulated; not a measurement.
{"formula": "MgIn2S4", "space_group": "Imma", "property": "the elastic constants, and the bulk, shear and Young's moduli", "method": {"name": "small strains, starting from the crystal as relaxed in BLYP", "program": "our DFT code", "run_in": "BLYP", "as_run": ["Our DFT code strained the relaxed crystal, in BLYP."], "by_quantity": ["elastic constant C₁₁, elastic constant C₁₂, elastic constant C₁₃, elastic constant C₃₃, elastic constant C₄₄, elastic constant C₆₆: BLYP; in the model cell's axes, which needn't be the real crystal's"], "in_general": "The cell is strained slightly along each independent direction, its atoms are relaxed, and the elastic constants are read from the stresses, in the ground state's own method and magnetic order. The moduli are Hill's means for a dense polycrystal at 0 K. They say how a perfect crystal gives at first, and nothing of when it yields or breaks. Our DFT code, VASP or ABINIT gives the forces and stresses, and our own scripts fit the constants to them. Outside our DFT code they also relax the atoms, and they correct VASP's stress for its cutoff.", "caveats": ["The real crystal is a cubic spinel that is mostly inverse, with Mg and In mixed on the octahedral sites. This is an ordered model of the wholly inverse one, in Imma, whose a and b axes lie at 45° to the cube's."]}, "notes": ["Our DFT code strained the relaxed crystal, in BLYP."], "values": {"bulk_modulus_in_GPa": 57, "shear_modulus_in_GPa": 25, "Young's_modulus_in_GPa": 66}, "structure": {"cell": {"a": 7.84, "b": 7.789, "c": 10.993}, "sites": [["Mg", "4a", 0, 0, 0], ["In", "4c", 0.25, 0.25, 0.25], ["In", "4e", 0, 0.25, 0.6158], ["S", "8h", 0, 0.0124, 0.2402], ["S", "8i", 0.2262, 0.25, 0.008]], "relaxed_in": "BLYP", "starting_structure": "a guess, made by putting its elements into the structure of NiFe2O4 from the Materials Project"}, "notes_on_the_results": {"notes": ["Elastic constants in GPa (atoms relaxed under strains of about 1%, x along a and y in the plane of a and b): C₁₁ = 103, C₁₂ = 24.3, C₁₃ = 47.8, C₂₂ = 93.4, C₂₃ = 46.6, C₃₃ = 76.2, C₄₄ = 36.3, C₅₅ = 37.8, C₆₆ = 14.0.", "A polycrystal, by Hill's mean: bulk modulus 56.6 GPa, shear modulus 25.2 GPa, Young's modulus 65.8 GPa, Poisson's ratio 0.31."]}, "run_times": {"this_calculation": ["Our DFT code, BLYP relaxation in a fixed cell for the elastic constants, 7 runs (14 atoms, 192 k-points): from 8 s (2 steps) to 48 s (4 steps) on 16 vCPUs, summing to 2.9 min."]}}